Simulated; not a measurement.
{"title": "On InF₃(01-12), one In atom takes 1 hfac in exchange for the surface's halide", "sort": "ligand exchange", "process": "A model of a step in thermal atomic layer etching. Materials and reagents are varied systematically, so this pair needn't be a known or workable etch.", "surface": "InF₃(01-12). The reacting atom is one of the top In atoms, chosen for its low coordination. It starts with 6 F as neighbours, of which no F is terminal.", "notation": "Each energy is that of its equation's right side less the left, so it's negative where energy is released. What isn't in square brackets is a gas. hfac is hexafluoroacetylacetonate.", "series": [{"series": "On fluorides and fluorinated surfaces, a metal atom takes 1 hfac in exchange for the surface's halide", "what_changes": "the surface", "here": "InF₃(01-12)"}, {"series": "On InF₃(01-12), one In atom takes 1 of an anionic ligand in exchange for the surface's halide", "what_changes": "the ligand", "here": "hfac"}, {"series": "On InF₃(01-12), one In atom takes one hfac after another", "what_changes": "their number", "here": 1}], "method": {"slab": "The slab was cut from the crystal, at r²SCAN+rVV10's lattice, as a stoichiometric and nonpolar one whose ending the learned potential PET-MAD chose. Both its sides were relaxed in r²SCAN+rVV10 before its lowest atoms were held. As it relaxed, the face rebuilt itself, so that its top octahedra share edges in pairs, and none has a terminal F. For this record DFT relaxed all but the 24 held atoms of the slab's 96 (In₂₄F₇₂), in a periodic cell of 11.46 by 11.74 Å at 61° (1.17 nm²) that is 30 Å high.", "dft": "Plane-wave PAW DFT in our DFT code, with a cutoff of 570 eV (around which the plane waves fade out), the Γ point alone, Gaussian smearing of 0.02 eV and a dipole correction. Each gas is one molecule in a box, at the same cutoff. Structures were converged on r²SCAN+rVV10's own forces, to 0.03 eV/Å unless a doubt says otherwise, by our optimiser, in which a learned potential only chooses the next point. Each energy is then a single point with a search for lower electronic states, magnetic ones included. The values in HSE06-D3(BJ), rev-vdW-DF2, RPBE and ωB97M-V are such single points on r²SCAN+rVV10's structures, and not those methods' own minima or saddles. RPBE has no dispersion term, so can put a state that dispersion binds, as it does a large adsorbed molecule, far too high.", "search": "Each changed surface was searched with the potential PET-MAD-S 1.6, learned from r²SCAN without spin, with D3(BJ) added, in 144 to 480 relaxations from random starts, short hot dynamics, ligands placed anew and hops of anions. Only forms in which every ligand is whole and bonded to the reacting atom, and no other metal atom has moved by over 1.6 Å, were counted. Those counts include a deeper search, from new starts and with more moves of anions, for the surface without its In atom and 3 F. The vacancy was also searched without the limit on moves, which found nothing over 0.1 eV below the given form. More starts were then made from these states' forms and their relatives' (with other ligands, or more or fewer, on this slab or a like one), and most were first relaxed and ranked with a second learned potential. Such a start led DFT to the given form of [the surface without its In atom and 3 F]. This record's counts and times leave out that ranking, and the starts that weren't kept. Molecules' shapes and spins were searched with the learned potential OrbMol-v2. DFT relaxed the lowest one or few of each, and its own lowest is given. A lower form may exist.", "crystal": "The bulk crystal is InF₃ in the space group R-3c, relaxed in r²SCAN+rVV10, with a 5×5×5 mesh of k-points."}, "known_errors": ["This sort missed our check against the temperatures at which chlorosilanes and TiCl₄ begin to etch fluoride powders, which tests only an order. Over 17 cases, the energy of an atom's whole removal from one flat face in r²SCAN+rVV10 put 28 of 38 like pairs (74%) in the measured order, where the mark was 75% and chance gives 50%. Those cases rest on seven slabs, and no other ligand or sort of surface was tested.", "A search with twice the effort and another seed led DFT to a form of one of the changed surfaces over 0.1 eV lower in 11 of 46 repeated cases (by up to 1.33 eV). Those repeats were made without any deeper search. On halides, slabs with 1.5 to 2.1 times the atoms changed 12 cases' energies by 0.076 eV on average (2.1% of their mean size), and by at most 0.22. VASP, on the same structures and where it found the same total moments, changed 26 cases' energies by 0.035 eV on average (1.3% of their mean size), and by at most 0.18. A finer k-mesh changed 24 cases' energies by 0.007 eV on average (0.2% of their mean size), and by at most 0.08.", "With two or more ligands on the atom, one search alone can miss a far lower form. ", "Molecules and crystals passed our check of the changes between like cases, against measured or tabulated enthalpies, which include the vibrations that these energies lack. r²SCAN+rVV10's mean errors, with their shares of the enthalpies' mean size, were 0.17 eV (5%) for 19 sublimations of halides, 0.10 eV (9%) for 13 gaseous dimers and adducts, 0.31 eV (33%) for 9 gas reactions that each exchange two to four F for Cl (half of it from InF₃ alone) and 0.33 eV (35%) for 4 reactions that form gaseous acetylacetonates. In the first two groups its values mostly lie above the enthalpies. On r²SCAN+rVV10's structures the four shares were 4, 8, 50 and 52% in HSE06-D3(BJ); 11, 10, 39 and 46% in rev-vdW-DF2; 43, 42, 41 and 53% in RPBE; 4, 5, 35 and 24% in ωB97M-V.", "Energies are electronic ones, extrapolated to no smearing, with no zero-point, thermal or entropy terms and no spin–orbit coupling. They hold for this slab and coverage, and the slab's size wasn't varied for this case.", "These are differences between minima. No barrier was calculated, nor any decomposition of the ligands, and each gas is the one written molecule, though some would condense or form larger ones."], "values": [{"quantity": "energy to take up the last ligand from its acid", "definition": "[the starting surface] + Hhfac → [the surface with 1 hfac on its In atom and 1 F fewer] + HF", "eV": {"r²SCAN+rVV10": -0.4, "HSE06-D3(BJ)": -0.34, "rev-vdW-DF2": -0.19, "RPBE": 0.58, "ωB97M-V": -0.43}, "agreement": "The 4 methods with dispersion agree on the sign, and span 0.24 eV, or 60% of r²SCAN+rVV10's value. RPBE, without dispersion, has the opposite sign to r²SCAN+rVV10."}, {"quantity": "energy for the atom to leave with its ligands", "definition": "[the surface with 1 hfac on its In atom and 1 F fewer] → [the surface without its In atom and 3 F] + InF₂(hfac)", "eV": {"r²SCAN+rVV10": 4.45, "HSE06-D3(BJ)": 3.95, "rev-vdW-DF2": 3.38, "RPBE": 1.42, "ωB97M-V": 4.28}, "agreement": "The 4 methods with dispersion agree on the sign, and span 1.07 eV, or 24% of r²SCAN+rVV10's value. RPBE, without dispersion, has the same sign as r²SCAN+rVV10."}, {"quantity": "energy for the atom to leave as its plain halide", "definition": "[the starting surface] → [the surface without its In atom and 3 F] + InF₃", "eV": {"r²SCAN+rVV10": 4.86, "HSE06-D3(BJ)": 4.41, "rev-vdW-DF2": 3.85, "RPBE": 2.49, "ωB97M-V": 4.68}, "agreement": "The 4 methods with dispersion agree on the sign, and span 1.01 eV, or 21% of r²SCAN+rVV10's value. RPBE, without dispersion, has the same sign as r²SCAN+rVV10."}, {"quantity": "energy of the whole removal from this site", "definition": "[the starting surface] + Hhfac → [the surface without its In atom and 3 F] + InF₂(hfac) + HF", "eV": {"r²SCAN+rVV10": 4.04, "HSE06-D3(BJ)": 3.62, "rev-vdW-DF2": 3.2, "RPBE": 2.01, "ωB97M-V": 3.85}, "agreement": "The 4 methods with dispersion agree on the sign, and span 0.84 eV, or 21% of r²SCAN+rVV10's value. RPBE, without dispersion, has the same sign as r²SCAN+rVV10."}, {"quantity": "energy of the whole removal from the bulk crystal", "definition": "[one In atom's share of the bulk crystal] + Hhfac → InF₂(hfac) + HF", "eV": {"r²SCAN+rVV10": 2.85, "HSE06-D3(BJ)": 2.53, "rev-vdW-DF2": 2.29, "RPBE": 1.46, "ωB97M-V": 2.68}, "agreement": "The 4 methods with dispersion agree on the sign, and span 0.56 eV, or 20% of r²SCAN+rVV10's value. RPBE, without dispersion, has the same sign as r²SCAN+rVV10."}], "states": {"about": "All of these are r²SCAN+rVV10's, unless a key names another method. An atom's number is its place in the cell, and a bonded neighbour is any atom within about 1.3 times the sum of the covalent radii. A slab's gap and edges are those of the whole thin slab at its k-points, surface states and underside included, so they aren't the material's own. Where a molecule has no bound empty level, its LUMO is a state of its box. The dipole is the whole cell's, and is positive where its positive end is on top. Numbers differ from state to state. Positions are those of the reacting atom, its ligands and their bonded neighbours, or of the atoms around a vacancy, with the vacuum along +z.", "each": [{"state": "the starting surface", "formula": "In₂₄F₇₂", "bonded_neighbours_Å": {"In22": "F41 2.08, F42 2.08, F74 2.09, F86 2.09, F88 2.10, F91 2.13"}, "bonds_that_tie_it_to_the_surface_Å": {"In22": [2.08, 2.08, 2.09, 2.09, 2.1, 2.13]}, "bader_charges_e": {"In22": 2.23}, "gap_eV": {"r²SCAN+rVV10": 4.75, "HSE06-D3(BJ)": 6.19}, "band_edges_from_the_vacuum_eV": {"r²SCAN+rVV10": {"highest_filled": -9.62, "lowest_empty": -4.87}, "HSE06-D3(BJ)": {"highest_filled": -10.73, "lowest_empty": -4.55}}, "dipole_e_Å": -0.01, "positions_Å": "In22 2.01 -0.08 14.93; F41 0.46 1.10 15.64; F42 1.37 0.62 13.08; F74 3.32 1.38 15.64; F86 3.42 -1.03 13.72; F88 0.45 -1.48 14.90; F91 3.22 -1.28 16.20"}, {"state": "the surface with 1 hfac on its In atom and 1 F fewer", "formula": "In₂₄C₅HO₂F₇₇", "other_starts_relaxed_by_dft_lie_higher_by_eV": [0.08, 0.24], "bonded_neighbours_Å": {"In22": "F41 2.05, F42 2.06, F90 2.07, F87 2.10, F74 2.11, O108 2.12"}, "bonds_that_tie_it_to_the_surface_Å": {"In22": [2.05, 2.06, 2.07, 2.1, 2.11]}, "ligands'_bonds_to_metal_atoms_Å": ["hfac: O96–In24 2.12, O108–In22 2.12"], "rise_from_its_starting_place_Å": 0.08, "bader_charges_e": {"In22": 2.24, "O96": -1.21, "O108": -1.22, "sum over the ligands": -0.72}, "gap_eV": {"r²SCAN+rVV10": 2.78, "HSE06-D3(BJ)": 3.6}, "band_edges_from_the_vacuum_eV": {"r²SCAN+rVV10": {"highest_filled": -7.45, "lowest_empty": -4.67}, "HSE06-D3(BJ)": {"highest_filled": -7.95, "lowest_empty": -4.35}}, "dipole_e_Å": 0.08, "positions_Å": "In22 1.82 -0.02 15.01; In24 4.51 -2.66 14.97; F41 0.17 1.04 15.61; F42 1.45 0.61 13.08; F74 3.21 1.45 15.59; F87 0.38 -1.53 14.78; F90 3.48 -1.02 14.27; O96 4.70 -2.41 17.06; C97 4.05 -2.94 18.00; C98 4.73 -4.16 18.65; F99 6.04 -4.16 18.46; F100 4.22 -5.28 18.10; F101 4.49 -4.22 19.97; C102 2.78 -2.60 18.46; C103 2.00 -1.65 17.81; C104 0.54 -1.48 18.29; F105 0.42 -1.70 19.60; F106 -0.25 -2.38 17.65; F107 0.09 -0.27 18.01; O108 2.38 -0.96 16.83; H109 2.38 -3.13 19.31"}, {"state": "Hhfac", "formula": "C₅H₂O₂F₆", "bonded_neighbours_Å": {"H1": "O14 1.01"}, "bader_charges_e": {"H1": 0.65, "O14": -1.16}}, {"state": "HF", "formula": "HF", "bonded_neighbours_Å": {"H1": "F2 0.92"}, "bader_charges_e": {"H1": 0.72, "F2": -0.72}}, {"state": "the surface without its In atom and 3 F", "formula": "In₂₃F₆₉", "other_starts_relaxed_by_dft_lie_higher_by_eV": [0.22, 0.49, 0.71, 0.75], "bonded_neighbours_Å": {"F41": "In21 2.05, In8 2.10", "In21": "F40 1.93, F34 2.05, F41 2.05, F81 2.09, F69 2.09", "F40": "In21 1.93", "F84": "In9 2.07, In23 2.17", "F72": "In20 2.10, In17 2.14", "In23": "F59 2.07, F75 2.09, F68 2.10, F87 2.10, F74 2.15, F84 2.17", "F87": "In23 2.10, In9 2.14", "In9": "F84 2.07, F77 2.09, F82 2.10, F88 2.10, F43 2.10, F87 2.14"}, "gap_eV": {"r²SCAN+rVV10": 3.93, "HSE06-D3(BJ)": 5.39}, "dipole_e_Å": -0.36, "positions_Å": "In9 -5.19 -0.58 14.92; In21 -0.12 1.24 14.42; In23 -7.16 -3.26 14.96; F40 -0.06 1.31 16.34; F41 1.30 0.51 13.12; F72 3.00 3.24 15.85; F84 -6.94 -1.30 14.07; F87 -6.02 -2.05 16.24"}, {"state": "InF₂(hfac)", "formula": "InC₅HO₂F₈", "bonded_neighbours_Å": {"In1": "F2 1.93, F3 1.93, O16 2.12, O4 2.12"}, "bader_charges_e": {"In1": 2.06, "F2": -0.7, "F3": -0.7, "O4": -1.19, "O16": -1.19}, "homo_lumo_gap_eV": {"r²SCAN+rVV10": 3.54, "HSE06-D3(BJ)": 4.39}, "positions_Å": "In1 7.39 11.06 7.95; F2 6.40 11.48 9.56; F3 6.99 11.73 6.19; O4 9.46 11.29 8.32; C5 10.29 10.34 8.39; C6 11.72 10.84 8.67; F7 11.75 11.53 9.81; F8 12.11 11.65 7.67; F9 12.60 9.84 8.76; C10 10.07 8.97 8.26; C11 8.83 8.40 8.01; C12 8.72 6.87 7.88; F13 7.88 6.40 8.80; F14 9.90 6.26 8.03; F15 8.24 6.56 6.67; O16 7.71 8.98 7.86; H17 10.92 8.31 8.35"}, {"state": "InF₃", "formula": "InF₃", "bonded_neighbours_Å": {"In1": "F4 1.92, F3 1.92, F2 1.92"}, "bader_charges_e": {"In1": 2.05, "F4": -0.68}}]}, "run_times": ["r²SCAN+rVV10 relaxation in our DFT code, with the learned potential PET-MAD choosing the steps, 14 runs (92 to 109 atoms): 27 to 286 s each on 16 vCPUs (AMD EPYC, AMD EPYC 9755, Intel Xeon).", "r²SCAN+rVV10 single point in our DFT code, with a search for lower electronic states, 14 runs (92 to 109 atoms): 34 to 197 s each on 16 vCPUs (AMD EPYC, AMD EPYC 9755, Intel Xeon).", "search for low forms with the learned potential PET-MAD and D3(BJ), 5 runs (92 to 109 atoms): 1,863 to 2,732 s each on 16 vCPUs (AMD EPYC).", "search for low forms with the learned potential PET-MAD and D3(BJ) (96 atoms): 1,426 s on 32 vCPUs (AMD EPYC).", "rev-vdW-DF2 single point in our DFT code, with a search for lower electronic states, 4 runs (92 to 109 atoms): 29 to 76 s each on 16 vCPUs (AMD EPYC, AMD EPYC 9755).", "RPBE single point in our DFT code, with a search for lower electronic states, 4 runs (92 to 109 atoms): 19 to 54 s each on 16 vCPUs (AMD EPYC, AMD EPYC 9755).", "HSE06-D3(BJ) single point in our DFT code, with a search for lower electronic states, 3 runs (92 to 109 atoms): 14 to 15 s each on one H200.", "ωB97M-V single point in our DFT code, with a search for lower electronic states, 3 runs (92 to 109 atoms): 20 to 52 s each on one H200.", "search for a molecule's low forms with the learned potential OrbMol-v2, 4 runs (2 to 17 atoms): 16 to 128 s each on 8 vCPUs (AMD EPYC).", "r²SCAN+rVV10 relaxation of a molecule in our DFT code, with the learned potential OrbMol-v2 choosing the steps, 4 runs (2 to 17 atoms): 12 to 27 s each on 16 vCPUs (AMD EPYC).", "r²SCAN+rVV10 single point of a molecule in our DFT code, with a search for lower electronic states, 2 runs (15 to 17 atoms): 29 to 51 s each on 16 vCPUs (AMD EPYC).", "rev-vdW-DF2 single point of a molecule in our DFT code, with a search for lower electronic states, 2 runs (15 to 17 atoms): 20 to 25 s each on 16 vCPUs (AMD EPYC).", "RPBE single point of a molecule in our DFT code, with a search for lower electronic states, 2 runs (15 to 17 atoms): 13 to 15 s each on 16 vCPUs (AMD EPYC).", "HSE06-D3(BJ) single point of a molecule in our DFT code, with a search for lower electronic states (15 atoms): 19 s on one H200.", "ωB97M-V single point of a molecule in our DFT code, with a search for lower electronic states, 2 runs (15 to 17 atoms): 22 to 23 s each on one H200.", "r²SCAN+rVV10 single point of a molecule in our DFT code, with a search for lower electronic states, 2 runs (2 to 4 atoms): 32 to 34 s each on 8 vCPUs (AMD EPYC).", "rev-vdW-DF2 single point of a molecule in our DFT code, with a search for lower electronic states, 2 runs (2 to 4 atoms): 18 to 21 s each on 8 vCPUs (AMD EPYC).", "RPBE single point of a molecule in our DFT code, with a search for lower electronic states, 2 runs (2 to 4 atoms): 9 to 11 s each on 8 vCPUs (AMD EPYC).", "HSE06-D3(BJ) single point of a molecule in our DFT code, with a search for lower electronic states, 2 runs (2 to 4 atoms): 19 to 23 s each on 8 vCPUs (AMD EPYC).", "ωB97M-V single point of a molecule in our DFT code, with a search for lower electronic states, 2 runs (2 to 4 atoms): 58 to 66 s each on 8 vCPUs (AMD EPYC).", "HSE06-D3(BJ) single point in our DFT code, with a search for lower electronic states (92 atoms): 12 s on one H100.", "ωB97M-V single point in our DFT code, with a search for lower electronic states (92 atoms): 25 s on one H100.", "HSE06-D3(BJ) single point of a molecule in our DFT code, with a search for lower electronic states (17 atoms): 11 s on one H100.", "r²SCAN+rVV10 single point of the bulk crystal in our DFT code, with a search for lower electronic states (8 atoms): 4 s on 16 vCPUs (AMD EPYC).", "rev-vdW-DF2 single point of the bulk crystal in our DFT code, with a search for lower electronic states (8 atoms): 5 s on 16 vCPUs (AMD EPYC).", "RPBE single point of the bulk crystal in our DFT code, with a search for lower electronic states (8 atoms): 4 s on 16 vCPUs (AMD EPYC).", "HSE06-D3(BJ) single point of the bulk crystal in our DFT code, with a search for lower electronic states (8 atoms): 83 s on 16 vCPUs (AMD EPYC).", "ωB97M-V single point of the bulk crystal in our DFT code, with a search for lower electronic states (8 atoms): 22 s on one H200."]}